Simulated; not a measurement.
{"formula": "Y6Rh2O", "space_group": "P2_1/c", "property": "magnetic ground state among collinear orders", "method": {"name": "r²SCAN", "program": "dft", "known_error": "On metals with no moment on V to Ni or in an f shell in our tests, it told rightly whether a magnet has a net moment or is an antiferromagnet in 4 of 7, gave moments to 7 of 18 that have no magnetic order, and made weak magnets' moments several times too large. Its competing phases and elements may have used any of our builds. Put on one zero, their energies agreed within 0.13 meV per atom in nine of ten, but about one magnetic run in fifty ended in another state."}, "notes": ["The moments are spins alone, and a site's is that within a sphere whose radius is about 0.4 of its atom's shortest bond.", "The polarisation is averaged over about 0.1 eV."], "caution": "Some of these results are doubtful; see the notes after them.", "values": {"magnetic_order": "ferromagnetic", "kind_of_order_is_decided_in_this_method": true, "net_moment_μB_per_formula_unit": 0.52, "magnetisation_T": 0.028, "site_moments_μB": {"Rh": 0.04}, "spin_polarisation_at_fermi_level_percent": 4, "list_of_orders": [{"order": "parallel spins", "energy_meV_per_magnetic_atom": 0}, {"order": "no moments", "energy_meV_per_magnetic_atom": 10.2}]}, "structure": {"cell": {"a": 6.369, "b": 7.007, "c": 11.312, "beta": 122.74}, "sites": [["Y", "4e", 0.1194, 0.0385, 0.2439], ["Y", "4e", 0.2384, 0.6827, 0.0638], ["Y", "4e", 0.3723, 0.173, 0.0598], ["Rh", "4e", 0.3017, 0.1054, 0.757], ["O", "2a", 0, 0, 0]], "relaxed_in": "r²SCAN", "starting_structure": "a calculated one from the Alexandria database"}, "ground_state": {"method": "r²SCAN", "program": "dft", "energy_above_hull_meV_per_atom": 27}, "notes_on_the_results": {"notes": ["By their coarse meshes of k-points, the list's energies can be several meV off.", "DFT often gives a metal weak moments that the real one lacks, so this one's may not be real.", "This is the lowest state found from seven collinear starts. The list's distances and energies, per Rh, are from rougher runs with fewer k-points, on the structure relaxed from parallel spins. With the two compared states relaxed and with the full k-points, the best other state lies 9.6 meV per Rh higher. Most of the moment lies outside the spheres of the atoms that count as magnetic, so these energies aren't couplings between those atoms' spins."]}}